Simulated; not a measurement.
{"formula": "Sc4AsP2", "space_group": "Cmcm", "property": "electric field gradients and quadrupole couplings", "method": {"name": "r²SCAN", "program": "dft", "known_error": "In our tests on 74 crystals, none a known magnet or with a U, 83 quadrupole couplings lay typically 10% from the measured ones, but small ones can be far off, and in four salts with nearly degenerate d orbitals Fe's Mössbauer splittings were mostly 1.6 to 3 times too large."}, "notes": ["The gradients are for atoms at rest. Vzz is the tensor's principal value of largest size. A coupling is the size of eQVzz/h, for the isotope's tabulated quadrupole moment Q (Stone, IAEA, INDC(NDS)-0833, 2021). A site's number counts its element's sites in the structure's order.", "The gradients are those of the magnetic state, whose order, uneven filling of the orbitals or slight distortion can give a site a gradient or an asymmetry that the structure's symmetry forbids. Where it makes a site's atoms differ, the largest is given. An NQR line leaves out the hyperfine field of that order, which would split it."], "caution": "Some of these results are doubtful; see the notes after them.", "values": {"sites": {"Sc1": {"Vzz_1e21_V_per_m2": 6.18, "asymmetry": 0.01, "isotope": "45Sc", "quadrupole_coupling_size_MHz": 32.9, "highest_NQR_line_MHz": 7.04}, "Sc2": {"Vzz_1e21_V_per_m2": -2.06, "asymmetry": 0.12, "isotope": "45Sc", "quadrupole_coupling_size_MHz": 10.9, "highest_NQR_line_MHz": 2.34}, "Sc3": {"Vzz_1e21_V_per_m2": -0.41, "asymmetry": 0.61, "isotope": "45Sc", "quadrupole_coupling_size_MHz": 2.16, "highest_NQR_line_MHz": 0.445}, "As": {"Vzz_1e21_V_per_m2": 8.32, "asymmetry": 0.54, "Vzz_axis": "along c", "isotope": "75As", "quadrupole_coupling_size_MHz": 62.6, "highest_NQR_line_MHz": 32.8}, "P": {"Vzz_1e21_V_per_m2": -0.7, "asymmetry": 0.72}}}, "structure": {"cell": {"a": 3.754, "b": 12.257, "c": 12.266}, "sites": [["Sc", "4a", 0, 0, 0], ["Sc", "4c", 0, 0.4537, 0.25], ["Sc", "8f", 0, 0.2687, 0.6203], ["As", "4c", 0, 0.11, 0.25], ["P", "8f", 0, 0.3658, 0.063]], "relaxed_in": "r²SCAN", "starting_structure": "a calculated one from the Alexandria database"}, "ground_state": {"method": "r²SCAN", "program": "dft", "energy_above_hull_meV_per_atom": 29, "magnetic_order": "antiferromagnetic"}, "notes_on_the_results": {"notes": ["By Löwdin's projections, As's p orbital along the axis of Vzz holds 1.38 electrons, and the two across it 1.41 each on average. These counts move charge from anions to cations, so they compare only between sites with like neighbours, and to about 0.03 electron. In our tests an imbalance of under 0.2 electron followed the gradient poorly.", "At Sc1, Sc2, Sc3 and P, a coarser mesh of k-points may change the gradient by up to a quarter, or by 0.04 × 10²¹ V/m² where it is small.", "The remaining notes are on the crystal's structure and ground state.", "Only some starts reach its moments, and DFT often gives such a metal moments that the real one lacks, so this one's may not be real."]}, "run_times": {"this_property": ["r²SCAN single point with electric field gradients, 2 runs (28 atoms, spin-polarised): 46 s (108 k-points) and 56 s (180 k-points) on 16 vCPUs (AMD EPYC).", "r²SCAN single point (28 atoms, 162 k-points, spin-polarised): 87 s on 16 vCPUs (AMD EPYC).", "Together these used 50 vCPU-minutes."]}}